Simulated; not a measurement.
{"formula": "MoCoGe", "space_group": "Pnma", "property": "relaxed structure and formation energy", "method": {"name": "r²SCAN", "program": "dft", "known_error": "On magnetic metals in our tests, it missed measured formation enthalpies by 0.08 eV per atom and volumes by 2% on average. Its competing phases and elements may have used any of our builds. Put on one zero, their energies agreed within 0.13 meV per atom in nine of ten, but about one magnetic run in fifty ended in another state."}, "notes": ["A learned potential took the relaxation's first steps, and DFT finished it. No distortion of lower symmetry was looked for, except any that an order of spins or orbitals brings, so the crystal may be unstable against one.", "The hull is built from a list of measured and predicted phases of these elements, in the same method. Most of those were relaxed by a learned potential and then loosely by DFT, which in a few left the potential's cell as it was.", "In our tests the cohesive energies of 22 transition metals missed by 0.4 eV per atom on average, and a compound carries its elements' errors in proportion.", "The states at the Fermi level are averaged over about 0.1 eV.", "The formation energy is relative to bcc Mo, ferromagnetic fcc Co (lower in r²SCAN than its usual form) and diamond Ge.", "r²SCAN puts the magnetic metals Cr, Fe and Co too low in energy beside many of their compounds, so one that has been made can seem unstable, most of all where that element is among its competing phases. In our tests, the formation energies of CoSb, Co₂P, Zr₂Co, HfCo₂, FeGe, FeSi and Cr₃Si lay about 0.1 to 0.2 eV per atom above measured ones, but those of Pt's alloys with Cr or Fe (CrPt₃, FePt, FePt₃ and Fe₃Pt) lay about as far below.", "r²SCAN can give a metal moments that are too large, or that the real one lacks, and can choose the wrong order."], "values": {"formation_energy_eV_per_atom": -0.066, "energy_above_hull_meV_per_atom": 50, "cohesive_energy_eV_per_atom": 4.81, "band_gap_eV": 0.0, "states_at_fermi_level_per_eV_per_atom": 0.47, "unenhanced_sommerfeld_coefficient_mJ_per_K2_per_mol_of_atoms": 1.11, "density_g_per_cm3": 9.49, "volume_Å3_per_atom": 13.28, "magnetic_order": "ferromagnetic", "kind_of_order_is_decided_in_this_method": true, "net_moment_μB_per_formula_unit": 1.01, "dimensions_of_bonding": 3, "is_polar": false, "nearest_neighbours_Å": {"Co–Ge": 2.33, "Mo–Ge": 2.58}, "neighbours": {"Mo": "5 Ge (1 at 2.58, 2 at 2.61 and 2 at 2.67 Å), 6 Co at 2.73 to 2.90 Å and 4 Mo (2 at 3.16 and 2 at 3.21 Å)", "Co": "4 Ge (3 at 2.33 and 1 at 2.36 Å), 2 Co at 2.70 Å and 6 Mo at 2.73 to 2.90 Å [distorted cuboctahedron]", "Ge": "4 Co (3 at 2.33 and 1 at 2.36 Å) and 5 Mo (1 at 2.58, 2 at 2.61 and 2 at 2.67 Å)"}, "shortest_distances_of_other_pairs_Å": {"Ge–Ge": 3.54}, "lowest_mixture_of_other_formulas": [{"formula": "CoGe", "space_group": "Pnma", "share_of_atoms": 0.444, "formation_energy_eV_per_atom": -0.104, "structure_is_by_analogy": true}, {"formula": "Mo3Ge", "space_group": "Pm-3n", "share_of_atoms": 0.444, "formation_energy_eV_per_atom": -0.155, "structure_is_from": "the Materials Project"}, {"formula": "Co", "share_of_atoms": 0.111}], "energy_above_that_mixture_meV_per_atom": 50}, "structure": {"cell": {"a": 6.054, "b": 3.771, "c": 6.978}, "sites": [["Mo", "4c", 0.0218, 0.25, 0.1849], ["Co", "4c", 0.1439, 0.25, 0.561], ["Ge", "4c", 0.2653, 0.25, 0.8819]], "relaxed_in": "r²SCAN", "before_relaxation": {"source": "a calculated one from the Open Quantum Materials Database", "space_group": "Pnma", "cell": {"a": 6.093, "b": 3.775, "c": 7.036}, "sites": [["Mo", "4c", 0.0266, 0.25, 0.177], ["Co", "4c", 0.1472, 0.25, 0.5578], ["Ge", "4c", 0.2689, 0.25, 0.8766]]}}, "notes_on_the_results": {"notes": ["Another structure of this formula, one from the Materials Project in space group Pm, lies 170 meV per atom above the crystal.", "The relaxed crystal is itself among the listed phases, one from OQMD."]}, "run_times": {"relaxation_and_ground_state": ["The learned potential PET-OMat, first guess at the structure, which DFT may not use (12 atoms): 7 s on 4 vCPUs (Intel Xeon).", "r²SCAN single point, 11 runs: from 9 s (12 atoms, 280 k-points, light settings) to 3.1 min (12 atoms, 280 k-points, spin-polarised, light settings) on 4 vCPUs, summing to 11 min.", "r²SCAN single point, 3 runs (12 atoms, spin-polarised): from 14 s (320 k-points, light settings) to 69 s (540 k-points) on 16 vCPUs, summing to 1.7 min.", "r²SCAN single point, 3 runs (24 atoms, spin-polarised): from 3 s (160 k-points, light settings) to 4 s (280 k-points) on one H100 GPU, summing to 11 s.", "r²SCAN relaxation, 4 runs (spin-polarised): from 19 s (12 atoms, 240 k-points, 7 steps) to 75 s (24 atoms, 120 k-points, 7 steps) on 16 vCPUs, summing to 3.2 min.", "r²SCAN single point, 3 runs (spin-polarised, light settings): from 94 s (12 atoms, 280 k-points) to 9.6 min (24 atoms, 160 k-points) on 4 vCPUs (Intel Xeon), summing to 14 min.", "r²SCAN single point, 2 runs (spin-polarised, light settings): 13 s (24 atoms, 160 k-points) and 43 s (12 atoms, 280 k-points) on one H100 GPU.", "r²SCAN single point with band energies (12 atoms, 540 k-points, bands at 244 k-points, spin-polarised): 4 s on one H100 GPU.", "Together these used 2.9 vCPU-hours and 72 s of an H100."]}}